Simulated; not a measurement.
{"step": "Ir(C2H4)2(acac)* → Ir(C2H4)(acac)* + C2H4*", "covered_by": "Al*, 18 in the cell, or 11.2 a nm²", "abbreviations": {"acac": "acetylacetonate, C5H7O2"}, "face": "Ir(111)", "about": "Part of a network of reactions for the thermal atomic layer deposition of Ir on itself. The slab was cut from the crystal at rev-vdW-DF2's lattice (a = 3.859 Å), and is 11.1 Å thick, with its lowest 67% of atoms held. In rev-vdW-DF2's tests of this slab with Cl, CO and an adatom, a finer k-mesh than the energies' moved an energy of adsorption by up to 0.02 eV (1.0%), a wider cell (where the site was the same) by 0.05 eV (2.3%), and more held layers by 0.06 eV (2.9%), where the percentages are of those energies' mean size.", "method": "Plane-wave PAW DFT in our DFT code. rev-vdW-DF2 made the structures and vibrations, from starts that learned potentials proposed, and r²SCAN+rVV10, optB88-vdW and RPBE are single points on those structures. optB88-vdW is close kin to rev-vdW-DF2, so their agreement shows little. RPBE has no dispersion, so it binds large fragments too weakly, to the slab and to each other. A star marks what is adsorbed. Energies are electronic, with no zero-point energy unless they say so. PET-MAD ran with D3 dispersion. The slab is Ir150, with its lowest 100 atoms held, in a cell of 1.61 nm² by 32.5 Å, with a dipole correction. Its k-mesh is 2×2 shifted for structures and 3×3 shifted for energies, which are extrapolated from a Gaussian smearing of 0.2 eV. Each energy had a search for lower electronic states. rev-vdW-DF2's also tested for a magnet, and the other methods have spin only where it found one. In a bond or a structure the slab's atoms are marked (s) and the layer's (l), and z is from the slab's highest atom under the layer alone. Atoms count as bonded within 1.22 times the sum of their covalent radii plus 0.1 Å, and hollows of different stacking aren't told apart. Wavenumbers are with the slab held still, so by the reduced mass the stretch of a bond to one of its atoms is too low, by up to about half where that atom is much the lighter. The layer is held still too, so the stretch of a heavy atom's bond to one of its light atoms can be several times too low. The layer serves as the surface. Its atoms stay near their places in the lowest arrangement found in which all touch the slab, and none of the slab's moves by over about 1.8 Å. Each energy is taken against that layer alone. Whatever the equation names is added to the whole layer. Whether such a layer would form, or last at a process's temperature, isn't tested here. Each reactant and product is at its lowest found, in a cell of its own with the whole layer.", "the_layer_alone_in_rev-vdW-DF2": {"copies_by_their_bonds": {"Al to 3 Ir": 18}, "contacts_of_bonding_length_between_copies": {"Al–Al": 33}}, "search": "The learned potential PET-MAD began 32 scans, and refined the lowest. DFT tried 2 of its lowest paths, and a lower one may exist. Moves between sites are taken to be faster than the step.", "known_errors": ["Against 15 barriers of small molecules on Ru, Rh, Ir and NiAl, derived from measurements (three are those of functionals that match molecular beams, one of them RPBE), the mean absolute error was 0.41 eV (46% of the mean size) in rev-vdW-DF2, 0.50 (55%) in r²SCAN+rVV10, 0.35 (39%) in optB88-vdW and 0.16 (18%) in RPBE. On average rev-vdW-DF2 put the 7 from the gas 0.56 eV (77%) too low, the 5 splittings on the surface 0.29 eV (31%) too low and the 3 recombinations 0.28 eV (22%) too high. In rev-vdW-DF2, 29 differences between them of over 0.2 eV (0.87 on average) were 58% off, and 86% had the right sign. So rev-vdW-DF2 missed our pass mark (0.2 eV and 25%, with differences under 50% off and 85% right in sign). RPBE met it. Trends between faces are barely tested. No measured case had a halogen, a precursor or a large ligand, or was on Mo or a silicide.", "In all 26 whole reactions that were checked against tabulated enthalpies (of metal halides, carbonyls and RuO₄), all four methods put the way from the gaseous precursor to the film too far uphill, by a mean 1.6 to 1.9 eV a molecule (47% to 57% of the mean size). Their spread doesn't show this error, and how it's shared among the steps is unknown.", "That check is of clean faces. Among spectators only two values were checked, water's binding among O on Ru and CO's barrier to burning among O on Rh (with 0.44 of a layer, against the measured 0.5), and the mean absolute error was 0.18 eV (20% of the mean size) in rev-vdW-DF2, 0.33 (37%) in r²SCAN+rVV10, 0.18 (21%) in optB88-vdW and 0.27 (30%) in RPBE. These are too few for a pass.", "A lower arrangement may exist. A fragment that is no step's reactant has seldom had such a start.", "Of 161 random states and tops on covered faces, a search twice as long from another seed found one lower by over 0.1 eV for 29 (18%), by 1.12 eV at most, and only a higher one for 25. It found one for 1 of the 2 that had none.", "In 14 random cases with no spin in the narrower cells, VASP's r²SCAN+rVV10 gave the saddles' heights over their two ends within 0.008 eV of this program's on average (1.0% of their mean size), and 0.04 eV at worst."], "outcome": "The top is a saddle that was converged on DFT's forces, with a negative curvature along its mode. DFT relaxations from its two sides gave the structures before and after it. Those could stop at 0.05 eV/Å, so either may be a shelf and no true minimum. It's the highest point of a path of several stages, not all of which DFT followed. The reactants are still whole on both sides of this saddle, so it only changes how they're bound. A further search went on from there towards the products, and its top lies 0.47 eV lower in rev-vdW-DF2, though that is no converged saddle.", "top_above_the_reactants_eV": {"covered": {"r²SCAN+rVV10": 0.65, "optB88-vdW": 0.7, "RPBE": 0.67}}, "top_above_the_free_molecule_eV": {"covered": {"rev-vdW-DF2": -3.01, "r²SCAN+rVV10": -3.51, "optB88-vdW": -3.17, "RPBE": -0.62, "range": "2.89 eV, 112% of their mean size (0.50 eV without RPBE)", "signs": "agree"}, "clean": {"rev-vdW-DF2": -2.07, "r²SCAN+rVV10": -2.67, "optB88-vdW": -2.02, "RPBE": 0.87}}, "rise_of_the_top_from_the_clean_face_eV": {"r²SCAN+rVV10": -0.85, "optB88-vdW": -1.15, "RPBE": -1.49, "signs": "agree"}, "rates": {"about": "By transition-state theory, at kT/h over the highest in free energy of the top and the two sides, with no tunnelling, diffusion or count of equivalent paths. Where two fragments meet, a constant is per site, and is to be multiplied by both coverages. The adsorbate's atoms vibrate harmonically on a rigid slab, with imaginary modes and those under 50 cm⁻¹ raised to that, which understates the entropy of what is loosely bound. They leave out the layer's own vibrations and the entropy of its arrangements. The products apart have no energy here, so no rise to them is counted.", "°C": [200, 300, 400], "forward": {"rev-vdW-DF2_zero_point_change_to_the_top_eV": -0.09, "rev-vdW-DF2_prefactor_over_the_top_at_300_°C_per_s": "2.5e+13", "log10_rate_constant_per_s": {"rev-vdW-DF2": [7.4, 8.5, 9.3], "r²SCAN+rVV10": [7.3, 8.5, 9.2], "optB88-vdW": [6.8, 8.0, 8.9], "RPBE": [7.2, 8.3, 9.1], "range": [0.6, 0.5, 0.4], "range_without_RPBE": [0.6, 0.5, 0.4]}}, "from_the_gas": {"about": "Of an ideal gas that is trapped at every collision, and then either leaves or takes this step, on 15 sites a nm².", "collisions_per_site_and_s_at_10_Pa": [4300.0, 3900.0, 3600.0], "log10_chance_per_collision": {"rev-vdW-DF2": [0.0, 0.0, 0.0], "r²SCAN+rVV10": [0.0, 0.0, 0.0], "optB88-vdW": [0.0, 0.0, 0.0], "RPBE": [-0.6, -1.7, -2.5], "range": [0.6, 1.7, 2.5], "range_without_RPBE": [0.0, 0.0, 0.0]}}}, "in_rev-vdW-DF2": {"apart": {"Ir(C2H4)2(acac)*": "Ir to 1 Al; O to 2 Al; C to 1 Al (×2); O to 1 Al"}, "along_the_path": {"before": {"eV_against_the_top_on_the_structures_mesh": -0.56, "parting_Ir1–C11_Å": 2.2, "bonded": "Ir to 2 Al; O to 2 Al; O to 1 Al"}, "top": {"eV_against_the_top_on_the_structures_mesh": 0.0, "parting_Ir1–C11_Å": 2.09, "bonded": "Ir to 2 Al; C to 1 Al (×3); O to 2 Al; O to 1 Al"}, "after": {"eV_against_the_top_on_the_structures_mesh": -0.39, "parting_Ir1–C11_Å": 2.1, "bonded": "Ir to 3 Al; C to 1 Al (×3); O to 2 Al; O to 1 Al"}}, "at_the_top": {"bonds_to_the_slab_Å": {"Ir1–Al(l)": [2.43, 2.78], "C2–Al(l)": [2.12], "C8–Al(l)": [2.49], "O19–Al(l)": [1.84, 1.91], "C20–Al(l)": [2.36], "O27–Al(l)": [1.82]}, "own_bonds_Å": {"Ir1–C5": 2.02, "C2–C5": 1.49, "Ir1–C8": 2.21, "Ir1–C11": 2.09, "C8–C11": 1.46, "Ir1–C18": 2.19, "C14–C18": 1.52, "C18–O19": 1.53, "C18–C20": 1.52, "C20–C22": 1.39, "C22–C23": 1.49, "C22–O27": 1.34}, "bader_charge_e": -3.41, "bader_charges_e": {"Ir1": -0.14, "C2": -0.54, "C5": -0.08, "C8": -0.29, "C11": -0.1, "C14": 0.04, "C18": 0.18, "O19": -1.45, "C20": -0.29, "C22": 0.52, "C23": 0.01, "O27": -1.34}, "work_function_eV": {"the_layer_alone": 4.57, "with_it": 3.89}, "wavenumbers_cm-1": "84i 66 79 93 97 113 119 142 157 165 177 188 196 213 223 263 276 278 318 347 381 415 424 466 470 517 549 573 590 597 599 651 746 797 816 841 850 897 900 931 936 948 979 988 992 1000 1048 1057 1096 1101 1109 1177 1184 1185 1307 1309 1343 1350 1396 1399 1401 1409 1425 1433 1435 1498 2815 2893 2898 2902 2910 2916 2950 2967 2980 2982 2984 3016 3021 3030 3060", "structure_Å": "Ir1 0.00 0.00 4.06; C2 0.56 2.47 3.71; H3 1.51 2.92 4.06; H4 -0.02 3.20 3.12; C5 -0.25 1.87 4.81; H6 -1.30 2.20 4.84; H7 0.20 1.92 5.81; C8 -2.17 -0.39 4.30; H9 -2.76 0.48 4.59; H10 -2.74 -1.08 3.66; C11 -1.32 -1.02 5.31; H12 -1.30 -0.58 6.31; H13 -1.24 -2.11 5.32; C14 2.79 0.57 5.48; H15 2.42 0.06 6.38; H16 3.89 0.49 5.47; H17 2.53 1.63 5.55; C18 2.18 -0.06 4.23; O19 2.79 0.71 3.06; C20 2.62 -1.51 4.19; H21 3.60 -1.74 4.64; C22 1.72 -2.56 4.18; C23 1.99 -3.89 4.80; H24 3.06 -4.04 5.00; H25 1.43 -3.94 5.75; H26 1.61 -4.72 4.17; O27 0.49 -2.38 3.67; Al(l) -1.30 0.02 2.01; Al(l) 1.32 1.39 2.05; Al(l) 4.20 1.11 1.95; Al(l) 3.03 -2.21 1.97; Al(l) 0.07 -2.49 1.91"}}, "notes": ["On the clean face, the reactants are still whole on both sides of the saddle, so it only changes how they're bound.", "The two faces' tops are bound in unlike ways, so their difference includes a change of path."], "doubts": ["Some of these results are doubtful; see the notes after them."], "notes_on_the_results": {"doubts": ["Ir(C2H4)2(acac)* moves an atom of the slab or the layer by 1.28 Å, so it doesn't simply lie on the face as that was cut.", "In rev-vdW-DF2 1 of 4 starts of Ir(C2H4)2(acac)* didn't stay as they were. The lowest of those became Ir(CH3CCHC(CH3)O)(C2H4)2* + O*, 1.38 eV below the given state, which may be short-lived."]}, "run_times": ["a search for a fragment's layers with the learned potential PET-MAD (181 atoms): 2,520 s on 16 vCPUs (AMD EPYC).", "anneals by molecular dynamics, and relaxations with a learned potential, and not DFT (168 atoms): 87 s on one shared H100.", "relaxations with a learned potential, and not DFT (168 atoms): 2 s on one shared H100.", "rev-vdW-DF2 relaxation of a slab in our DFT code, 4 runs (168 atoms): 169 to 457 s each on 16 vCPUs (AMD EPYC, Intel Xeon).", "a run of our DFT code that needed more memory, 3 runs (168 to 195 atoms): 239 to 335 s each on 16 vCPUs (AMD EPYC).", "rev-vdW-DF2 single point on a slab in our DFT code, with a search for lower electronic states, 2 runs (168 atoms): 1,373 to 1,501 s each on 32 vCPUs (AMD EPYC, Intel Xeon).", "a search for a fragment's poses with the learned potential PET-MAD (195 atoms): 3,962 s on 16 vCPUs (Intel Xeon).", "a search for a step's saddles with the learned potential PET-MAD, 2 runs (195 atoms): 5,712 to 7,927 s each on 16 vCPUs (Intel Xeon).", "rev-vdW-DF2 search for a saddle and its ends in our DFT code, with the learned potential PET-MAD choosing the steps, 2 runs (195 atoms): 15,417 to 23,414 s each on 16 vCPUs (AMD EPYC, Intel Xeon).", "r²SCAN+rVV10 single point on a slab in our DFT code, with a search for lower electronic states, 2 runs (168 to 195 atoms): 1,394 to 1,782 s each on 16 vCPUs (Intel Xeon).", "optB88-vdW single point on a slab in our DFT code, with a search for lower electronic states, 2 runs (168 to 195 atoms): 507 to 572 s each on 16 vCPUs (Intel Xeon).", "RPBE single point on a slab in our DFT code, with a search for lower electronic states, 2 runs (168 to 195 atoms): 203 to 230 s each on 16 vCPUs (AMD EPYC).", "rev-vdW-DF2 single point on a slab in our DFT code, with a search for lower electronic states (168 atoms): 144 s on 16 vCPUs (AMD EPYC).", "rev-vdW-DF2 relaxation of a held top in our DFT code, with the learned potential PET-MAD choosing the steps (195 atoms): 561 s on 16 vCPUs (Intel Xeon).", "a run of our DFT code that needed more memory (195 atoms): 891 s on 32 vCPUs (AMD EPYC).", "rev-vdW-DF2 single point on a slab in our DFT code, with a search for lower electronic states (195 atoms): 919 s on 60 vCPUs (AMD EPYC).", "rev-vdW-DF2 force constants of an adsorbate by finite differences in our DFT code, 5 runs (195 atoms): 1,774 to 2,513 s each on 16 vCPUs (AMD EPYC, Intel Xeon)."]}